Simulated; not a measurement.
{"formula": "RbPuF4", "space_group": "Pnma", "property": "band gap", "method": {"name": "HSE06, without phonons or spin–orbit coupling", "program": "dft", "known_error": "We have no test on such magnets, and in our tests on four magnetic dioxides of actinides HSE06 missed the measured gap by 0.3 eV on average."}, "notes": ["Whether the gap is direct is judged in the zone of the magnetic cell, which is twice as large as the crystal's primitive cell and folds its bands.", "Spin–orbit coupling, which is left out, splits a partly filled f shell, and may change this gap markedly.", "The remaining notes are on the crystal's structure and ground state.", "A partly filled 5f shell has several states in r²SCAN, and a calculation can end in one that is up to 0.1 eV per atom above the lowest, with another gap and another ranking of the magnetic orders.", "r²SCAN puts the filled 5f levels of plutonium too high and the empty ones too low, so the real gap may be much wider than r²SCAN's, as it was by 1.5 to 2 eV in our tests of three dioxides.", "r²SCAN can choose the wrong magnetic order, or give one to a crystal that really has none."], "caution": "Some of these results are doubtful; see the notes after them.", "structure": {"cell": {"a": 6.44, "b": 3.797, "c": 15.933}, "sites": [["Rb", "4c", 0.2252, 0.25, 0.1977], ["Pu", "4c", 0.2515, 0.25, 0.9404], ["F", "4c", 0.0986, 0.25, 0.8109], ["F", "4c", 0.1089, 0.25, 0.3713], ["F", "4c", 0.1339, 0.25, 0.5397], ["F", "4c", 0.4878, 0.25, 0.4451]], "relaxed_in": "r²SCAN", "starting_structure": "a calculated one from the Alexandria database"}, "values": {"band_gap_eV": 3.69, "gap_type": "direct", "least_direct_gap_eV": 3.69, "band_gap_with_spin_orbit_eV": null}, "ground_state": {"method": "r²SCAN", "program": "dft", "energy_above_hull_meV_per_atom": 0, "band_gap_eV": 0.78, "band_gap_with_spin_orbit_eV": 0.71, "magnetic_order": "antiferromagnetic"}, "notes_on_the_results": {"notes": ["HSE06's state is the lower of two that were found with the d or f orbitals filled differently, by 4 meV per atom.", "HSE06 with spin–orbit coupling isn't set up here for magnets. The change that the coupling makes in r²SCAN would leave a gap of 3.62 eV, but what it does to this partly filled shell there needn't hold in HSE06.", "The remaining notes are on the crystal's structure and ground state.", "The ground state's moments on plutonium are the spins alone, without the orbital moments that spin–orbit coupling brings. The real moments on plutonium, and their order, may be quite different, or they may vanish."]}, "run_times": {"this_property": ["HSE06 single point with band energies, 2 runs (48 atoms, 12 k-points, bands at 9 k-points, spin-polarised): 41 to 42 min each on 32 vCPUs (Intel Xeon).", "PBEsol+U single point, 2 runs (48 atoms, 4 k-points, spin-polarised): 33 s to 4.4 min each on 4 vCPUs (Intel Xeon).", "PBEsol+U search for the lowest filling of the orbitals (48 atoms, 4 k-points, spin-polarised, light settings): 2.5 min on 16 vCPUs (Intel Xeon).", "Together these used 45 vCPU-hours."]}}